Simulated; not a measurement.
{"formula": "Rb4PtP2", "space_group": "R-3m", "property": "relaxed structure and formation energy", "method": {"name": "r²SCAN+rVV10", "program": "dft"}, "notes": ["A learned potential took the relaxation's first steps, and DFT finished it. No distortion of lower symmetry was looked for, except any that an order of spins or orbitals brings, so the crystal may be unstable against one.", "The values with spin–orbit coupling rest on a further run, with no atom moved and the spins started along c. All the others leave it out.", "The hull is built from a list of measured and predicted phases of these elements, in the same method. Most of those were relaxed by a learned potential and then loosely by DFT, which in a few left the potential's cell as it was.", "In our tests the cohesive energies of 22 transition metals missed by 0.4 eV per atom on average, and a compound carries its elements' errors in proportion.", "A label such as Rb1 counts that element's sites, in the structure's order.", "The formation energy is relative to bcc Rb, fcc Pt and black P (measured enthalpies usually start from red P or else from white P, which lies higher).", "Our list of phases has no other structure of this formula, so none was compared.", "Its gap is called direct or indirect in the zone of the magnetic cell, which is twice as large as the crystal's primitive cell and folds its bands.", "Without a U, the gap in r²SCAN+rVV10 of a compound with moments on an open d shell can be several times too narrow.", "The magnetic orders were compared without spin–orbit coupling, which is strong on Pt, and can change which is lowest.", "r²SCAN+rVV10 can choose the wrong magnetic order, or give one to a crystal that really has none."], "caution": "Some of these results are doubtful; see the notes after them.", "values": {"formation_energy_eV_per_atom": -0.468, "energy_above_hull_meV_per_atom": 29, "cohesive_energy_eV_per_atom": 2.83, "band_gap_eV": 0.5, "gap_is_direct": false, "least_direct_gap_eV": 0.58, "density_g_per_cm3": 3.86, "volume_Å3_per_atom": 36.85, "magnetic_order": "antiferromagnetic", "kind_of_order_is_decided_in_this_method": true, "net_moment_μB_per_formula_unit": 0.0, "formation_energy_with_spin_orbit_eV_per_atom": -0.46, "band_gap_with_spin_orbit_eV": 0.42, "dimensions_of_bonding": 3, "is_polar": false, "nearest_neighbours_Å": {"Pt–P": 2.24, "Rb–P": 3.43, "Rb–Pt": 3.49}, "neighbours": {"Rb1": "4 P (1 at 3.43 and 3 at 3.49 Å) and 7 Rb (3 at 4.01, 3 at 4.10 and 1 at 4.33 Å) [RbP₄ tetrahedron]", "Rb2": "3 Pt at 3.49 Å, 3 P at 3.54 Å and 7 Rb (3 at 3.94, 3 at 4.01 and 1 at 4.33 Å)", "Pt": "2 P at 2.24 Å (180° apart) and 6 Rb at 3.49 Å", "P": "1 Pt at 2.24 Å and 7 Rb (1 at 3.43, 3 at 3.49 and 3 at 3.54 Å) [PPtRb₇ cube]"}, "lowest_mixture_of_other_formulas": [{"formula": "Rb2PtP", "space_group": "P-3m1", "share_of_atoms": 0.571, "formation_energy_eV_per_atom": -0.574, "structure_is_by_analogy": true}, {"formula": "Rb3P", "space_group": "P6_3/mmc", "share_of_atoms": 0.245, "formation_energy_eV_per_atom": -0.301, "structure_is_by_analogy": true}, {"formula": "Rb5P4", "space_group": "C2/m", "share_of_atoms": 0.184, "formation_energy_eV_per_atom": -0.521, "structure_is_by_analogy": true}], "energy_above_that_mixture_meV_per_atom": 29}, "structure": {"cell": {"a": 5.769, "c": 26.845}, "sites": [["Rb", "6c", 0, 0, 0.2111], ["Rb", "6c", 0, 0, 0.3724], ["Pt", "3a", 0, 0, 0], ["P", "6c", 0, 0, 0.0835]], "relaxed_in": "r²SCAN+rVV10", "before_relaxation": {"source": "a calculated one from the Alexandria database", "space_group": "R-3m", "cell": {"a": 5.872, "c": 27.263}, "sites": [["Rb", "6c", 0, 0, 0.2102], ["Rb", "6c", 0, 0, 0.3736], ["Pt", "3a", 0, 0, 0], ["P", "6c", 0, 0, 0.0831]]}}, "notes_on_the_results": {"notes": ["The relaxed crystal is itself among the listed phases, one from Alexandria.", "A non-collinear magnetic order, of which none was calculated, is likely to be lower.", "In its magnetic order, a distortion strains the crystal by up to 0.2%, which is averaged out in the structure that is given."], "on_the_method": {"known_error": "On compounds with a large volume per atom in our tests, it missed measured formation enthalpies by 0.06 eV per atom and volumes by 1.7% on average. Its competing phases and elements may have used any of our builds. Put on one zero, their energies agreed within 0.13 meV per atom in nine of ten, but about one magnetic run in fifty ended in another state."}}, "run_times": {"relaxation_and_ground_state": ["The learned potential PET-MAD, first guess at the structure, which DFT may not use (7 atoms): 14 s on 4 vCPUs (Intel Xeon).", "r²SCAN+rVV10 single point, 8 runs: from 3 s (7 atoms, 49 k-points, light settings) to 12 s (7 atoms, 200 k-points, spin-polarised) on 4 vCPUs (AMD EPYC), summing to 60 s.", "r²SCAN+rVV10 single point, 2 runs (14 atoms, spin-polarised, light settings): 7 s (64 k-points) and 8 s (32 k-points) on 16 vCPUs (AMD EPYC).", "r²SCAN+rVV10 relaxation, 3 runs (spin-polarised): from 7 s (7 atoms, 196 k-points, 2 steps) to 14 s (14 atoms, 80 k-points, 4 steps) on 16 vCPUs (AMD EPYC), summing to 32 s.", "r²SCAN+rVV10 single point with band energies, 3 runs (14 atoms, spin-polarised): from 8 s (32 k-points, bands at 13 k-points) to 22 s (80 k-points, bands at 109 k-points) on 16 vCPUs (AMD EPYC), summing to 48 s.", "r²SCAN+rVV10+SOC single point with band energies (14 atoms, 32 k-points, bands at 13 k-points): 24 s on 16 vCPUs (AMD EPYC).", "Together these used 37 vCPU-minutes."]}}